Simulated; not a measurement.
{"formula": "MgGa2SnAs4", "space_group": "I-42m", "property": "self-trapping of a carrier as a small polaron", "of": {"carrier": "hole"}, "method": {"name": "r²SCAN+rVV10 supercell at one k-point, searched from several distortions in PBEsol, with the carrier's self-interaction avoided by taking its energy from an orbital of the distorted, neutral cell and its forces from a run with a twentieth of it", "program": "VASP 6.6.1, with our DFT code for the permittivities", "known_error": "In 34 cases in oxides and halides, of which only three were free holes, it agreed with measurement on whether a carrier traps itself."}, "notes": ["A starting distortion around a single atom was calculated for As, and for no other element.", "The values leave out spin–orbit coupling.", "The remaining notes are on the crystal's structure and ground state.", "With spin–orbit coupling a gap in r²SCAN+rVV10 is usually too narrow, so it needn't be nearer the real one than the gap without."], "caution": "The crystal's structure or ground state is in some doubt; see the notes after the results.", "values": {"trapping_energy_eV": 0.0}, "structure": {"cell": {"a": 5.819, "c": 11.735}, "sites": [["Mg", "2a", 0, 0, 0], ["Ga", "4d", 0, 0.5, 0.25], ["Sn", "2b", 0, 0, 0.5], ["As", "8i", 0.2471, 0.2471, 0.1333]], "relaxed_in": "r²SCAN+rVV10", "starting_structure": "a calculated one from the Alexandria database"}, "ground_state": {"method": "r²SCAN+rVV10", "program": "our DFT code", "energy_above_hull_meV_per_atom": 24, "magnetic_order": "none"}, "notes_on_the_results": {"notes": ["The supercell has 48 atoms, and its images lie 10.9 Å apart. In that cell, at one mean-value k-point, away from Γ, VASP relaxed one starting distortion with PBEsol, in which it never bound the hole, and then that one with r²SCAN+rVV10. In r²SCAN+rVV10, at that k-point, the undistorted cell's highest filled orbital is 78% on As, 11% on Ga and 8% on Sn, counting only what lies within spheres about the atoms.", "No self-trapped hole was found. From the likeliest starting structure it spread too far to count as localised in both functionals, even when the forces that it exerts on the atoms were artificially increased. So the trapping energy is given as 0. A large polaron, wider than the cell, isn't ruled out.", "The remaining notes are on the crystal's structure and ground state.", "At its size, the gap in r²SCAN+rVV10 is typically 20 to 40% too narrow, by our tests, and can be under half the real one."]}, "run_times": {"this_property": ["Our DFT code, r²SCAN single point, 2 runs (8 atoms): 5 s (75 k-points) and 13 s (200 k-points) on 4 vCPUs (Intel Xeon).", "Our DFT code, r²SCAN single point with band energies, 2 runs (8 atoms, 147 k-points): 10 s (bands at 3 k-points) and 12 s (bands at 70 k-points) on 4 vCPUs.", "Our DFT code, r²SCAN DFPT Γ-point phonons, permittivity and Born charges with their ground state (8 atoms, 147 k-points, further k-points of its own for the field's response): 62 s on 16 vCPUs (AMD EPYC)."]}}